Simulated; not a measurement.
{"material": "amorphous Si₉₅H₅ at 2.312 g/cm³", "nominal_atomic_percent": {"H": 5.0, "Si": 95.0}, "how_its_cells_were_made": "Learned potentials (NEPs) cooled 6 melts of about 104 atoms (starting temperature 1900 to 2200 K) at 4.1 to 300 K/ps, at the stated density. Of several coolings of each, the amorphous one of lowest energy was annealed by the learned potential PET-MAD. The amorphous ones were 5 from NEP89 and 1 from the NEP fitted to PBEsol. VASP, in r²SCAN+rVV10 without spin, then relaxed each glass's atoms at 0 K. Springs hindered gas molecules from forming while it was hot. The density is an input. So fast a quench leaves far more dangling bonds than a real film has, and the composition may really crystallise or unmix.", "cell": "Number 6 of 6. One cell's values scatter about the glass's.", "atoms_in_the_cell": {"H": 6, "Si": 100}, "structure": {"method": "A learned potential's quench, last relaxed in r²SCAN+rVV10 by our DFT code.", "cubic_cell_side_angstrom": 12.644, "positions_angstrom": {"H": [[4.6, 6.17, 0.69], [4.99, 10.14, 3.36], [6.55, 9.61, 2.03], [6.16, 7.92, 4.82], [7.44, 8.78, 12.43], [4.92, 7.56, 3.27]], "Si": [[9.75, 8.1, 7.75], [8.46, 5.97, 5.2], [6.81, 2.29, 7.89], [10.82, 1.21, 0.36], [3.42, 4.89, 3.57], [4.96, 2.48, 6.49], [12.6, 6.5, 0.74], [8.68, 6.01, 7.53], [0.28, 2.64, 10.13], [7.38, 0.14, 4.59], [6.13, 8.73, 11.71], [10.71, 6.83, 2.12], [9.35, 7.27, 11.5], [12.61, 0.34, 3.4], [9.3, 3.16, 10.37], [9.74, 4.01, 8.2], [11.61, 7.13, 11.39], [1.65, 0.32, 7.39], [3.77, 1.44, 3.28], [5.46, 0.0, 0.36], [5.89, 3.06, 9.95], [8.28, 9.48, 6.43], [2.99, 8.82, 9.23], [8.9, 2.35, 6.88], [7.66, 1.57, 11.16], [9.25, 12.4, 1.32], [3.48, 7.2, 3.44], [12.45, 6.26, 9.41], [7.88, 9.29, 2.63], [12.12, 7.91, 7.74], [6.64, 8.42, 9.44], [3.18, 7.21, 10.9], [6.98, 4.43, 4.24], [4.05, 8.11, 7.22], [7.46, 12.04, 10.3], [2.62, 8.22, 5.39], [3.6, 10.45, 2.91], [0.49, 11.69, 8.99], [10.82, 3.22, 1.52], [9.28, 4.97, 1.31], [6.51, 5.15, 10.8], [9.49, 10.9, 10.39], [2.39, 10.48, 4.91], [8.15, 11.83, 6.59], [1.9, 5.54, 10.13], [4.92, 4.55, 5.39], [2.08, 12.27, 10.69], [0.07, 5.32, 5.03], [3.81, 10.9, 9.98], [2.07, 0.5, 0.23], [6.73, 12.64, 8.21], [9.84, 10.54, 0.05], [6.38, 3.2, 1.22], [11.49, 8.51, 3.95], [7.43, 1.1, 0.86], [12.64, 0.08, 1.09], [10.9, 12.39, 9.15], [1.34, 3.91, 11.75], [0.2, 9.14, 11.39], [2.17, 1.47, 9.33], [0.77, 1.98, 6.09], [1.23, 4.12, 3.34], [0.18, 10.86, 4.29], [0.3, 9.43, 2.42], [5.11, 6.64, 12.01], [5.99, 9.42, 7.45], [8.69, 5.05, 11.66], [10.28, 2.99, 3.79], [3.01, 2.67, 0.05], [4.68, 5.9, 7.32], [12.11, 10.51, 0.5], [3.47, 12.0, 6.26], [5.21, 2.17, 12.06], [0.9, 4.14, 6.87], [7.63, 8.11, 4.63], [4.2, 3.32, 2.03], [2.85, 4.7, 8.17], [3.94, 2.71, 8.62], [4.85, 11.37, 7.97], [0.27, 4.27, 1.18], [1.77, 7.89, 12.59], [10.13, 0.34, 6.92], [10.5, 10.38, 5.03], [6.62, 6.19, 8.71], [0.37, 7.56, 5.56], [10.96, 1.55, 10.7], [3.65, 12.4, 1.73], [9.24, 8.4, 0.94], [1.61, 1.88, 3.95], [11.38, 1.4, 5.13], [5.64, 10.99, 11.41], [5.03, 0.65, 5.03], [8.17, 2.42, 4.63], [10.51, 5.34, 4.23], [0.71, 9.41, 9.09], [2.47, 8.67, 1.97], [7.08, 5.26, 2.03], [8.93, 11.33, 3.38], [12.01, 4.17, 8.59], [8.91, 8.74, 9.77]]}}, "density": {"method": "It's an input.", "g_per_cm3": 2.31}, "pressure": {"method": "The static pressure at that density, in r²SCAN+rVV10 by our DFT code.", "known_error": "It was within 1.5 GPa of VASP's in 19 films. It depends on the quench, and isn't a prediction of a deposited film's stress.", "gpa": 2.4}, "thermal_conductivity": {"method": "Calculated by the harmonic theory of Allen and Feldman, in r²SCAN+rVV10 without spin, by our plane-wave PAW DFT code. That relaxed the cell's atoms again at its volume, to 0.003 eV/Å, and found its force constants by perturbation theory, at 500 eV and the k-point (¼, ¼, ¼). They were interpolated to 4×4×4 wavevectors. The long-ranged forces of the Born charges are left out in this cell, where the filled and empty levels at that k-point, which may be a defect's, lie within 0.5 eV, and the levels there are smeared by 0.05 eV. A mode's diffusivity sums its couplings to the others by the heat flux, and we gave that sum's delta function a Gaussian's standard deviation of 1.1 meV, which is four spacings of the lower half of the modes. The modes have Bose–Einstein statistics, and the structure is frozen at every temperature. Anharmonicity, the long free paths of sound waves, any electrons' heat and a film's interfaces are left out.", "known_error": "It failed its check, and can read far too low. For 17 films of silicon nitride, silicon and carbon at room temperature, it gave a median 0.7 of the measured value, and 0.4 to 1.0 for eight in ten. It told them apart no better than one constant does. Hydrogenated silicon came out at a third of the measured value, and a bulk diamond-like carbon at under a tenth. Three carbon films read 0.8 to 1.5 at room temperature, and 0.4 to 0.9 at 100 K.", "cautions": ["Some of these results are doubtful; see the notes after them."], "at_300_k_w_per_m_k": 0.743, "along_x_y_and_z_at_300_k_w_per_m_k": [0.726, 0.758, 0.744], "by_temperature_w_per_m_k": {"100 K": 0.447, "150 K": 0.586, "200 K": 0.666, "250 K": 0.713, "300 K": 0.743, "400 K": 0.776, "500 K": 0.792, "600 K": 0.802}, "notes_on_the_results": {"cautions": ["In this cell, halving or doubling the Gaussian changes the value at 100 K by 15%."]}}, "run_times": ["r²SCAN+rVV10 relaxation, perturbation theory and Allen–Feldman sums in our DFT code (106 atoms): 1,876 s on 16 vCPUs (AMD EPYC)."]}